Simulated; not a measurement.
{"formula": "ZnS", "space_group": "P6_3mc", "property": "vacancy", "of": {"defect": "Zn vacancy", "site": ["Zn", "2b", "1/3", "2/3", 0.75], "charge": 0}, "method": {"name": "r²SCAN supercell, relaxed in a fixed cell", "program": "dft", "known_error": "In 25 pure metals the vacancy's energy was 0.3 eV from the measured one on average and up to 1.1 eV off, and five vacancies other than O's in compounds with a gap were 0.2 to 1.1 eV too low; no alloy or metallic compound was checked, and of magnetic compounds only two oxides, whose O vacancies were 0.3 and 0.9 eV too high."}, "notes": ["It is in a supercell of 112 atoms that repeats every 10.1 Å.", "In the compound the chemical potential of Zn is at most its element's, and wherever it is lower, the vacancy costs less by as much.", "Only the neutral defect was calculated, though in a crystal with a gap a charged one may cost less.", "An element's sites are numbered in the order in which the structure lists them.", "The remaining notes are on the crystal's structure and ground state.", "The gap in r²SCAN is typically 20 to 30% too narrow, by our tests."], "caution": "Some of these results are doubtful; see the notes after them.", "structure": {"cell": {"a": 3.81, "c": 24.913}, "sites": [["Zn", "2a", 0, 0, 0], ["Zn", "2b", "1/3", "2/3", 0.1249], ["Zn", "2b", "1/3", "2/3", 0.3751], ["Zn", "2b", "1/3", "2/3", 0.75], ["S", "2a", 0, 0, 0.0937], ["S", "2b", "1/3", "2/3", 0.2186], ["S", "2b", "1/3", "2/3", 0.4688], ["S", "2b", "1/3", "2/3", 0.8438]], "relaxed_in": "r²SCAN", "starting_structure": "a measured one from the Crystallography Open Database"}, "values": {"formation_energy_with_its_atom_put_in_its_element_eV": 4.66, "the_same_with_no_atom_moved_eV": 4.79, "element_as": "hcp Zn (space group P6_3/mmc)", "change_of_net_moment_muB": null}, "ground_state": {"method": "r²SCAN", "program": "dft", "energy_above_hull_meV_per_atom": 0, "magnetic_order": "none"}, "notes_on_the_results": {"notes": ["Of the sites that DFT relaxed, the cheapest is Zn4.", "Relaxing moves the nearest atoms: 4 S by 0.05 Å inwards on average.", "It has a moment of 1.44 μB. This cell's electrons don't divide between the spins in whole numbers, as a lone defect's would, so its moment is unsure. The crystal's gap in r²SCAN is 2.72 eV, and the vacancy leaves 2.0 empty states about 0.1 eV above the valence band.", "A learned potential (PET-OMat) gave DFT its first guesses, and found no other low minimum by pushing the atoms around this vacancy. Six further starting structures for DFT, on three of the sites, had a new bond between two of the vacancy's anions. Those gave no clearly lower form. Also relaxed: Zn3, 0.01 eV higher (its largest move is Zn's 0.08 Å); Zn1 from its first guess, 0.01 eV higher (its largest move is Zn's 0.08 Å); Zn2 from its first guess, 0.01 eV higher (its largest move is Zn's 0.08 Å); Zn1 from a starting structure with bonded anions, 0.15 eV higher; Zn2 from a starting structure with bonded anions, 0.16 eV higher; Zn4 from a starting structure with bonded anions, 0.17 eV higher; Zn2 from a starting structure with bonded anions, 0.19 eV higher; Zn1 from a starting structure with bonded anions, 0.19 eV higher; Zn4 from a starting structure with bonded anions, 0.33 eV higher."]}, "run_times": {"this_property": ["The learned potential PET-OMat, relaxations of a supercell with a vacancy (111 atoms, 4 defect positions): 39 s on 16 vCPUs (Intel Xeon).", "r²SCAN relaxation in a fixed cell, 15 runs (4 k-points): from 46 s (111 atoms, 4 steps) to 2.3 min (111 atoms, spin-polarised, 4 steps) on 16 vCPUs (AMD EPYC), summing to 18 min.", "r²SCAN single point, 28 runs (111 atoms, spin-polarised): from 60 s (4 k-points) to 3.7 min (9 k-points) on 16 vCPUs (AMD EPYC), summing to 44 min.", "r²SCAN single point, 2 runs (16 atoms): 14 s (28 k-points) and 26 s (63 k-points) on 4 vCPUs (AMD EPYC).", "Together these used 17 vCPU-hours.", "Its runs, timed or not, include those on the perfect crystal, but not any shared ones behind its element's energy."]}}